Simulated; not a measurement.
{"formula": "CaNi2Sb2", "space_group": "I4/mmm", "property": "relaxed structure and formation energy", "method": {"name": "r²SCAN", "program": "dft", "known_error": "On compounds other than oxides and halides in our tests, it missed measured formation enthalpies by 0.06 eV per atom and volumes by 1.6% on average. Its competing phases and elements may have used any of our builds. Put on one zero, their energies agreed within 0.13 meV per atom in nine of ten, but about one magnetic run in fifty ended in another state."}, "notes": ["A learned potential took the relaxation's first steps, and DFT finished it. No distortion of lower symmetry was looked for, except any that an order of spins or orbitals brings, so the crystal may be unstable against one.", "The values with spin–orbit coupling rest on a further run, with no atom moved. All the others leave it out.", "The hull is built from a list of measured and predicted phases of these elements, in the same method. Most of those were relaxed by a learned potential and then loosely by DFT, which in a few left the potential's cell as it was.", "In our tests the cohesive energies of 22 transition metals missed by 0.4 eV per atom on average, and a compound carries its elements' errors in proportion.", "The states at the Fermi level are averaged over about 0.1 eV.", "The formation energy is relative to fcc Ca, ferromagnetic fcc Ni and rhombohedral Sb."], "structure": {"cell": {"a": 4.344, "c": 10.697}, "sites": [["Ca", "2a", 0, 0, 0], ["Ni", "4d", 0, 0.5, 0.25], ["Sb", "4e", 0, 0, 0.3638]], "relaxed_in": "r²SCAN", "before_relaxation": {"source": "a calculated one from the Open Quantum Materials Database", "space_group": "I4/mmm", "cell": {"a": 4.362, "c": 10.751}, "sites": [["Ca", "2a", 0, 0, 0], ["Ni", "4d", 0, 0.5, 0.25], ["Sb", "4e", 0, 0, 0.3645]]}}, "values": {"formation_energy_eV_per_atom": -0.515, "energy_above_hull_meV_per_atom": 35, "cohesive_energy_eV_per_atom": 3.81, "band_gap_eV": 0.0, "states_at_fermi_level_per_eV_per_atom": 0.45, "unenhanced_sommerfeld_coefficient_mJ_per_K2_per_mol_of_atoms": 1.05, "density_g_per_cm3": 6.6, "volume_Å3_per_atom": 20.19, "magnetic_order": "none", "formation_energy_with_spin_orbit_eV_per_atom": -0.512, "band_gap_with_spin_orbit_eV": 0.0, "states_at_fermi_level_with_spin_orbit_per_eV_per_atom": 0.45, "dimensions_of_bonding": 3, "is_polar": false, "nearest_neighbours_Å": {"Ni–Sb": 2.49, "Ca–Sb": 3.4}, "neighbours": {"Ca": "8 Sb at 3.40 Å and 8 Ni at 3.45 Å [2 more Sb at 3.89 Å]", "Ni": "4 Sb at 2.49 Å, 4 Ni at 3.07 Å and 4 Ca at 3.45 Å", "Sb": "4 Ni at 2.49 Å, 1 Sb at 2.91 Å and 4 Ca at 3.40 Å [1 more Ca at 3.89 Å]"}, "lowest_mixture_of_other_formulas": [{"formula": "NiSb", "space_group": "P6_3/mmc", "share_of_atoms": 0.5, "formation_energy_eV_per_atom": -0.255, "structure_is_from": "the Materials Project"}, {"formula": "Ca4Sb3", "space_group": "Pbam", "share_of_atoms": 0.35, "formation_energy_eV_per_atom": -1.208, "structure_is_by_analogy": true}, {"formula": "Ni", "share_of_atoms": 0.15}], "energy_above_that_mixture_meV_per_atom": 35}, "notes_on_the_results": {"notes": ["Another structure of this formula, one from Alexandria in space group P4/nmm, lies 22 meV per atom below the crystal. That structure has a formation energy of −0.537 eV per atom and 19.7 Å³ per atom, and is listed with 10 atoms in its primitive cell. On its own mesh of k-points, that structure's gap is zero in r²SCAN.", "The relaxed crystal is itself among the listed phases, one built by analogy with a form of SrNi₂Sb₂.", "No lower state came from starting with parallel or opposed spins."]}, "run_times": {"relaxation_and_ground_state": ["The learned potential PET-OMat, first guess at the structure, which DFT may not use (5 atoms): 7 s on 4 vCPUs (AMD EPYC).", "r²SCAN single point, 12 runs: from 7 s (5 atoms, 128 k-points, spin-polarised) to 27 s (10 atoms, 200 k-points, spin-polarised, light settings) on 4 vCPUs (Intel Xeon), summing to 2.8 min.", "r²SCAN relaxation (5 atoms, 400 k-points, 5 steps): 11 s on 4 vCPUs (Intel Xeon).", "r²SCAN single point with band energies (5 atoms, 512 k-points, bands at 199 k-points): 31 s on 4 vCPUs (Intel Xeon).", "r²SCAN single point with density of states (5 atoms, 243 k-points, 1,944-point k-mesh for the density of states): 13 s on 4 vCPUs (Intel Xeon).", "r²SCAN+SOC single point with density of states (5 atoms, 243 k-points, 1,944-point k-mesh for the density of states): 8 s on 16 vCPUs (AMD EPYC).", "Together these used 17 vCPU-minutes."]}}